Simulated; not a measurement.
{"formula": "Ni3(BO3)2", "space_group": "Pnnm", "property": "the electronic and static permittivities, Born charges and optical vibrations at Γ", "method": {"name": "the dielectric response, starting from the crystal as relaxed in r²SCAN", "program": "our DFT code", "run_in": "PBEsol+U", "as_run": ["Perturbation theory here doesn't take r²SCAN with spin, so the crystal was relaxed again in PBEsol+U, with a U of 6.2 eV on Ni. Its cell is then 0.7% larger, and its gap on the k-mesh is 3.57 eV."], "in_general": "Perturbation theory gives the electronic permittivity and Born charges, without dispersion corrections. Where it can't take the ground state's functional, the crystal is relaxed in another. Harmonic vibrations give the ions' part. Against measurements, r²SCAN's electronic permittivity was typically 5% off (HSE06's 2%), at worst 31% high or 66% low, and the top frequency 3%. Across 120 crystals, r²SCAN's static permittivity was typically 4% off below 20, and 21% above. Our DFT code gives the electrons' response and force constants. A repeat uses VASP. Our own scripts take slopes where VASP gives only forces or Berry phases, impose symmetry and sum rules, find the modes, and apply Gonze and Lee's formulas.", "caveats": ["In our tests on other crystals, without a U, PBEsol's electronic permittivity was typically 10% above measurement, and more at narrow gaps."]}, "notes": ["Our DFT code calculated the response to a field and the vibrations at Γ by perturbation theory in PBEsol+U, for the relaxed crystal, in its magnetic order and averaged over that order's domains."], "structure": {"cell": {"a": 4.448, "b": 5.399, "c": 8.282}, "sites": [["Ni", "2a", 0, 0, 0], ["Ni", "4f", 0, 0.5, 0.1837], ["B", "4g", 0.4579, 0.2538, 0], ["O", "4g", 0.2454, 0.6761, 0], ["O", "8h", 0.2013, 0.7018, 0.3593]], "relaxed_in": "r²SCAN", "starting_structure": "a measured one from the Crystallography Open Database"}, "values": {"electronic_permittivity": 3.99, "static_permittivity": 7.8, "refractive_index": 1.998, "birefringence": 0.062, "lowest_optical_vibration_at_Γ_in_cm⁻¹": 129, "highest_vibration_at_Γ_without_the_longitudinal_shift_in_cm⁻¹": 1258, "highest_vibration_at_Γ_with_the_longitudinal_shift_in_cm⁻¹": 1374}, "notes_on_the_results": {"notes": ["Perturbation theory here doesn't take r²SCAN with spin, so the crystal was relaxed again in PBEsol+U, with a U of 6.2 eV on Ni. Its cell is then 0.7% larger, and its gap on the k-mesh is 3.57 eV. In our tests on other crystals, without a U, PBEsol's electronic permittivity was typically 10% above measurement, and more at narrow gaps.", "Electronic permittivity ε∞, with the ions held: 4.15 along a, 3.93 along b and 3.90 along c, with a mean of 3.99. Well below the gap and above the vibrations, the mean gives a refractive index of 1.998, and the birefringence is 0.062.", "Born charges in e, as means over directions: Ni1 +1.99 (principal values +1.37, +2.11 and +2.48), Ni2 +2.20 (principal values +2.03, +2.17 and +2.39), B +2.28 (principal values +1.28, +2.34 and +3.21), O1 −1.90 (principal values −2.70, −1.75 and −1.24), O2 −1.78 (principal values −2.20, −1.69 and −1.47).", "Static permittivity, with the ions free and the cell held: 8.24 along a, 8.15 along b and 7.06 along c, with a mean of 7.82. Of the 3.83 that the ions add to the mean, 0.78 comes from the vibration at 332 cm⁻¹ (kinetic energy 49% O and 42% Ni), 0.69 from that at 369 cm⁻¹ (48% Ni and 46% O) and 0.67 from that at 319 cm⁻¹ (47% O, 38% Ni and 14% B). The lowest vibration that adds 0.1 or more is at 247 cm⁻¹ (90% Ni), and adds 0.16. The polar vibrations' mean frequency, weighted by what each adds and taken over inverse squares, is 374 cm⁻¹. That leaves out those under 237 cm⁻¹, which together add only 0.10.", "Optical vibrations at Γ, without the longitudinal shift, run from 129 to 1258 cm⁻¹, and number 63. The lowest one's kinetic energy is 58% Ni and 35% O, and the highest one's 74% B and 26% O. With the field that a long polar wave brings, the highest frequency in any direction is 1374 cm⁻¹."]}, "run_times": {"this_calculation": ["Our DFT code, PBEsol+U single point (44 atoms, 24 k-points, spin-polarised): 72 s on 4 vCPUs (Intel Xeon).", "Our DFT code, PBEsol+U single point (44 atoms, 120 k-points, spin-polarised): 40 s on 16 vCPUs (AMD EPYC).", "Our DFT code, PBEsol+U relaxation (44 atoms, 24 k-points, spin-polarised, 7 steps): 54 s on 16 vCPUs (AMD EPYC).", "Our DFT code, PBEsol+U single point with band energies, 3 runs (44 atoms, 120 k-points, spin-polarised): from 50 s (bands at 15 k-points) to 73 s (bands at 71 k-points) on 16 vCPUs (AMD EPYC), summing to 2.9 min.", "Our DFT code, PBEsol+U DFPT Γ-point phonons, permittivity and Born charges with their ground state (44 atoms, 24 k-points, 96-point k-mesh for the field's response in a reduced basis, spin-polarised): 63 min on 16 vCPUs (AMD EPYC).", "Together these used 18 vCPU-hours."]}}